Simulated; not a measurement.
{"material": "amorphous P₀.₉Hf₀.₁O₂.₄₅ on 4H-SiC", "family": "amorphous insulators on GaN and silicon carbide", "design": {"channel": "4H-SiC", "host": "P", "guest": "Hf", "share": 0.1, "nitrogen": 0}, "what": "one periodic stack of amorphous P₀.₉Hf₀.₁O₂.₄₅ and 4H-SiC(0001), with two interfaces", "formula": "Hf3C120H24O83P26Si120", "method": "Quenched from the melt with the learned potential PET-MAD, and partly relaxed in r²SCAN with the channel's inner planes held. The barriers use this stack's line-up, HSE06 edges for the channel, and dielectric-dependent PBE0 edges for the vibrating glass. The channel is two mirrored halves, whose backs are capped with hydrogen and face each other across a gap.", "check_against_measurements": {"summary": "Barriers for holes were compared with 18 photoemission values from three groups, mostly of simple oxides on GaN. A change of insulator within one group's values was 0.63 eV off, against 1.03 eV for predicting no change, but among the metal oxides alone it was hardly better than predicting no change. Barriers for electrons failed the same check (1.6 eV off, no better than no change), and oxynitrides, the interface's own dipole and the other properties are unchecked.", "properties": {"barrier for holes": {"bar": "missed, with an error in a change of 0.63 eV, where 0.5 was allowed and predicting no change gives 1.03", "least_change_taken_as_resolved": "0.65 eV"}}, "failed": {"barrier for electrons": "an error in a change of 1.63 eV, against a bar of 0.50 and 1.60 for predicting no change"}}, "known_limit": "Against 12 measured cases on GaN and SiC, ten of this method's conduction edges were within about 0.8 eV, as often high as low. MgO's was about 3 eV too low, and that of an oxide of Al and Ti 1.5 eV too high. So a change in the barrier for electrons between insulators was no better than predicting none.", "caveats": ["By our own rule, a cell is partly crystallised if its cations' strongest Bragg peak is over half a perfect crystal's. Glassy ones have 0.15 to 0.4 of it, and some lie between.", "The hybrid's gaps of these glasses can miss those of real films by about 2 eV either way. Silica's is 9.9 eV against a measured 8.9 (Afanas'ev and Stesmans, 2000), and MgO's barriers on GaN are 2.3 eV for holes and 0.1 for electrons, against a measured 1.2 and 2.8 (Supardan and colleagues, 2019)."], "quench_ps": 13.8, "partly_crystallised": false, "strongest_bragg_peak_of_the_cations": 0.225, "barriers_ev": {"electrons": 4.72, "holes": 1.301}, "r2scan_gap_at_one_k_point_ev": 1.006, "largest_force_left_ev_angstrom": 0.199, "structure_from_learned_potential": {"lattice_angstrom": [[9.228, 5.328, 0.0], [-9.228, 5.328, 0.0], [0.0, 0.0, 48.189]], "sites_fractional": [["Si", 0.9968, 0.5, 0.5683], ["Si", 0.1636, 0.829, 0.5706], ["Si", 0.0052, 0.9942, 0.5703], ["Si", 0.172, 0.3376, 0.569], ["Si", 0.3335, 0.6631, 0.5676], ["Si", 0.3372, 0.1675, 0.5698], ["Si", 0.4963, 0.5022, 0.569], ["Si", 0.6719, 0.8414, 0.5696], ["Si", 0.4967, 0.997, 0.5681], ["Si", 0.6703, 0.3377, 0.5678], ["Si", 0.8353, 0.665, 0.5677], ["Si", 0.8346, 0.1642, 0.568], ["C", 0.1667, 0.6653, 0.5564], ["C", 0.3307, 0.9981, 0.5564], ["C", 0.1688, 0.167, 0.5574], ["C", 0.3338, 0.4995, 0.5538], ["C", 0.5015, 0.8328, 0.5559], ["C", 0.5017, 0.3361, 0.5565], ["C", 0.6674, 0.6695, 0.5576], ["C", 0.8392, 0.0004, 0.5558], ["C", 0.6663, 0.1665, 0.5563], ["C", 0.8336, 0.5001, 0.5538], ["C", 0.0006, 0.8299, 0.5552], ["C", 0.0012, 0.3337, 0.5568], ["Si", 0.1663, 0.6666, 0.5167], ["Si", 0.3322, 0.9995, 0.5168], ["Si", 0.167, 0.1666, 0.5172], ["Si", 0.3333, 0.4997, 0.5157], ["Si", 0.5004, 0.8331, 0.5164], ["Si", 0.4999, 0.3338, 0.5167], ["Si", 0.6667, 0.6675, 0.517], ["Si", 0.8347, 0.9997, 0.5166], ["Si", 0.6664, 0.1666, 0.5165], ["Si", 0.8336, 0.5003, 0.5156], ["Si", 0.0002, 0.8327, 0.5164], ["Si", 0.0005, 0.3335, 0.5167], ["C", 0.1667, 0.5, 0.5035], ["C", 0.3333, 0.8333, 0.5035], ["C", 0.1667, 1.0, 0.5035], ["C", 0.3333, 0.3333, 0.5035], ["C", 0.5, 0.6667, 0.5035], ["C", 0.5, 0.1667, 0.5035], ["C", 0.6667, 0.5, 0.5035], ["C", 0.8333, 0.8333, 0.5035], ["C", 0.6667, 1.0, 0.5035], ["C", 0.8333, 0.3333, 0.5035], ["C", 0.0, 0.6667, 0.5035], ["C", 0.0, 0.1667, 0.5035], ["Si", 0.1667, 0.5, 0.4642], ["Si", 0.3333, 0.8333, 0.4642], ["Si", 0.1667, 1.0, 0.4642], ["Si", 0.3333, 0.3333, 0.4642], ["Si", 0.5, 0.6667, 0.4642], ["Si", 0.5, 0.1667, 0.4642], ["Si", 0.6667, 0.5, 0.4642], ["Si", 0.8333, 0.8333, 0.4642], ["Si", 0.6667, 1.0, 0.4642], ["Si", 0.8333, 0.3333, 0.4642], ["Si", 0.0, 0.6667, 0.4642], ["Si", 0.0, 0.1667, 0.4642], ["C", 0.1667, 0.6667, 0.4511], ["C", 0.3333, 0.0, 0.4511], ["C", 0.1667, 0.1667, 0.4511], ["C", 0.3333, 0.5, 0.4511], ["C", 0.5, 0.8333, 0.4511], ["C", 0.5, 0.3333, 0.4511], ["C", 0.6667, 0.6667, 0.4511], ["C", 0.8333, 0.0, 0.4511], ["C", 0.6667, 0.1667, 0.4511], ["C", 0.8333, 0.5, 0.4511], ["C", 0.0, 0.8333, 0.4511], ["C", 0.0, 0.3333, 0.4511], ["Si", 0.1667, 0.6667, 0.4119], ["Si", 0.3333, 0.0, 0.4119], ["Si", 0.1667, 0.1667, 0.4119], ["Si", 0.3333, 0.5, 0.4119], ["Si", 0.5, 0.8333, 0.4119], ["Si", 0.5, 0.3333, 0.4119], ["Si", 0.6667, 0.6667, 0.4119], ["Si", 0.8333, 0.0, 0.4119], ["Si", 0.6667, 0.1667, 0.4119], ["Si", 0.8333, 0.5, 0.4119], ["Si", 0.0, 0.8333, 0.4119], ["Si", 0.0, 0.3333, 0.4119], ["C", 1.0, 0.5, 0.399], ["C", 0.1667, 0.8333, 0.399], ["C", 0.0, 0.0, 0.399], ["C", 0.1667, 0.3333, 0.399], ["C", 0.3333, 0.6667, 0.399], ["C", 0.3333, 0.1667, 0.399], ["C", 0.5, 0.5, 0.399], ["C", 0.6667, 0.8333, 0.399], ["C", 0.5, 1.0, 0.399], ["C", 0.6667, 0.3333, 0.399], ["C", 0.8333, 0.6667, 0.399], ["C", 0.8333, 0.1667, 0.399], ["Si", 1.0, 0.5, 0.3597], ["Si", 0.1667, 0.8333, 0.3597], ["Si", 0.0, 0.0, 0.3597], ["Si", 0.1667, 0.3333, 0.3597], ["Si", 0.3333, 0.6667, 0.3597], ["Si", 0.3333, 0.1667, 0.3597], ["Si", 0.5, 0.5, 0.3597], ["Si", 0.6667, 0.8333, 0.3597], ["Si", 0.5, 1.0, 0.3597], ["Si", 0.6667, 0.3333, 0.3597], ["Si", 0.8333, 0.6667, 0.3597], ["Si", 0.8333, 0.1667, 0.3597], ["C", 0.1667, 0.6667, 0.3466], ["C", 0.3333, 0.0, 0.3466], ["C", 0.1667, 0.1667, 0.3466], ["C", 0.3333, 0.5, 0.3466], ["C", 0.5, 0.8333, 0.3466], ["C", 0.5, 0.3333, 0.3466], ["C", 0.6667, 0.6667, 0.3466], ["C", 0.8333, 0.0, 0.3466], ["C", 0.6667, 0.1667, 0.3466], ["C", 0.8333, 0.5, 0.3466], ["C", 0.0, 0.8333, 0.3466], ["C", 0.0, 0.3333, 0.3466], ["H", 0.1667, 0.6667, 0.3244], ["H", 0.3333, 0.0, 0.3244], ["H", 0.1667, 0.1667, 0.3244], ["H", 0.3333, 0.5, 0.3244], ["H", 0.5, 0.8333, 0.3244], ["H", 0.5, 0.3333, 0.3244], ["H", 0.6667, 0.6667, 0.3244], ["H", 0.8333, 0.0, 0.3244], ["H", 0.6667, 0.1667, 0.3244], ["H", 0.8333, 0.5, 0.3244], ["H", 0.0, 0.8333, 0.3244], ["H", 0.0, 0.3333, 0.3244], ["Si", 0.0043, 0.5005, 0.0006], ["Si", 0.1727, 0.8393, 0.0], ["Si", 0.0038, 0.0049, 0.999], ["Si", 0.1669, 0.3371, 0.0002], ["Si", 0.331, 0.6646, 0.9999], ["Si", 0.334, 0.1662, 0.0021], ["Si", 0.5025, 0.4998, 0.0011], ["Si", 0.6713, 0.8389, 0.9996], ["Si", 0.495, 0.0027, 0.0009], ["Si", 0.6671, 0.3343, 0.0016], ["Si", 0.8304, 0.6628, 0.9997], ["Si", 0.8312, 0.1617, 0.9997], ["C", 0.1681, 0.6698, 0.0131], ["C", 0.3323, 0.0011, 0.0154], ["C", 0.1683, 0.1704, 0.0128], ["C", 0.336, 0.5011, 0.013], ["C", 0.4998, 0.8346, 0.0112], ["C", 0.5009, 0.3338, 0.0141], ["C", 0.6677, 0.6695, 0.0126], ["C", 0.8364, 0.0007, 0.0134], ["C", 0.6665, 0.1666, 0.0124], ["C", 0.8363, 0.5005, 0.013], ["C", 0.9996, 0.8329, 0.0105], ["C", 0.9976, 0.3307, 0.013], ["Si", 0.1671, 0.6676, 0.0524], ["Si", 0.3331, 0.9998, 0.0534], ["Si", 0.1665, 0.1675, 0.0523], ["Si", 0.3339, 0.5001, 0.0524], ["Si", 0.4997, 0.8333, 0.0518], ["Si", 0.4999, 0.3333, 0.053], ["Si", 0.667, 0.6676, 0.0523], ["Si", 0.8343, 0.0003, 0.0524], ["Si", 0.6667, 0.1667, 0.0523], ["Si", 0.8343, 0.5003, 0.0525], ["Si", 0.9997, 0.8332, 0.0516], ["Si", 0.9991, 0.3323, 0.0523], ["C", 0.1667, 0.5, 0.0652], ["C", 0.3333, 0.8333, 0.0652], ["C", 0.1667, 1.0, 0.0652], ["C", 0.3333, 0.3333, 0.0652], ["C", 0.5, 0.6667, 0.0652], ["C", 0.5, 0.1667, 0.0652], ["C", 0.6667, 0.5, 0.0652], ["C", 0.8333, 0.8333, 0.0652], ["C", 0.6667, 1.0, 0.0652], ["C", 0.8333, 0.3333, 0.0652], ["C", 0.0, 0.6667, 0.0652], ["C", 0.0, 0.1667, 0.0652], ["Si", 0.1667, 0.5, 0.1045], ["Si", 0.3333, 0.8333, 0.1045], ["Si", 0.1667, 1.0, 0.1045], ["Si", 0.3333, 0.3333, 0.1045], ["Si", 0.5, 0.6667, 0.1045], ["Si", 0.5, 0.1667, 0.1045], ["Si", 0.6667, 0.5, 0.1045], ["Si", 0.8333, 0.8333, 0.1045], ["Si", 0.6667, 1.0, 0.1045], ["Si", 0.8333, 0.3333, 0.1045], ["Si", 0.0, 0.6667, 0.1045], ["Si", 0.0, 0.1667, 0.1045], ["C", 0.1667, 0.6667, 0.1176], ["C", 0.3333, 0.0, 0.1176], ["C", 0.1667, 0.1667, 0.1176], ["C", 0.3333, 0.5, 0.1176], ["C", 0.5, 0.8333, 0.1176], ["C", 0.5, 0.3333, 0.1176], ["C", 0.6667, 0.6667, 0.1176], ["C", 0.8333, 0.0, 0.1176], ["C", 0.6667, 0.1667, 0.1176], ["C", 0.8333, 0.5, 0.1176], ["C", 0.0, 0.8333, 0.1176], ["C", 0.0, 0.3333, 0.1176], ["Si", 0.1667, 0.6667, 0.1568], ["Si", 0.3333, 0.0, 0.1568], ["Si", 0.1667, 0.1667, 0.1568], ["Si", 0.3333, 0.5, 0.1568], ["Si", 0.5, 0.8333, 0.1568], ["Si", 0.5, 0.3333, 0.1568], ["Si", 0.6667, 0.6667, 0.1568], ["Si", 0.8333, 0.0, 0.1568], ["Si", 0.6667, 0.1667, 0.1568], ["Si", 0.8333, 0.5, 0.1568], ["Si", 0.0, 0.8333, 0.1568], ["Si", 0.0, 0.3333, 0.1568], ["C", 1.0, 0.5, 0.1697], ["C", 0.1667, 0.8333, 0.1697], ["C", 0.0, 0.0, 0.1697], ["C", 0.1667, 0.3333, 0.1697], ["C", 0.3333, 0.6667, 0.1697], ["C", 0.3333, 0.1667, 0.1697], ["C", 0.5, 0.5, 0.1697], ["C", 0.6667, 0.8333, 0.1697], ["C", 0.5, 1.0, 0.1697], ["C", 0.6667, 0.3333, 0.1697], ["C", 0.8333, 0.6667, 0.1697], ["C", 0.8333, 0.1667, 0.1697], ["Si", 1.0, 0.5, 0.209], ["Si", 0.1667, 0.8333, 0.209], ["Si", 0.0, 0.0, 0.209], ["Si", 0.1667, 0.3333, 0.209], ["Si", 0.3333, 0.6667, 0.209], ["Si", 0.3333, 0.1667, 0.209], ["Si", 0.5, 0.5, 0.209], ["Si", 0.6667, 0.8333, 0.209], ["Si", 0.5, 1.0, 0.209], ["Si", 0.6667, 0.3333, 0.209], ["Si", 0.8333, 0.6667, 0.209], ["Si", 0.8333, 0.1667, 0.209], ["C", 0.1667, 0.6667, 0.2221], ["C", 0.3333, 0.0, 0.2221], ["C", 0.1667, 0.1667, 0.2221], ["C", 0.3333, 0.5, 0.2221], ["C", 0.5, 0.8333, 0.2221], ["C", 0.5, 0.3333, 0.2221], ["C", 0.6667, 0.6667, 0.2221], ["C", 0.8333, 0.0, 0.2221], ["C", 0.6667, 0.1667, 0.2221], ["C", 0.8333, 0.5, 0.2221], ["C", 0.0, 0.8333, 0.2221], ["C", 0.0, 0.3333, 0.2221], ["H", 0.1667, 0.6667, 0.2443], ["H", 0.3333, 0.0, 0.2443], ["H", 0.1667, 0.1667, 0.2443], ["H", 0.3333, 0.5, 0.2443], ["H", 0.5, 0.8333, 0.2443], ["H", 0.5, 0.3333, 0.2443], ["H", 0.6667, 0.6667, 0.2443], ["H", 0.8333, 0.0, 0.2443], ["H", 0.6667, 0.1667, 0.2443], ["H", 0.8333, 0.5, 0.2443], ["H", 0.0, 0.8333, 0.2443], ["H", 0.0, 0.3333, 0.2443], ["O", 0.0651, 0.8265, 0.7644], ["P", 0.3388, 0.0165, 0.9528], ["O", 0.0981, 0.7351, 0.6683], ["O", 0.744, 0.7483, 0.7092], ["P", 0.6585, 0.4862, 0.9539], ["O", 0.7949, 0.6235, 0.9658], ["O", 0.5255, 0.4919, 0.9667], ["P", 0.0312, 0.6863, 0.7539], ["O", 0.6868, 0.8755, 0.6038], ["O", 0.654, 0.8004, 0.6649], ["O", 0.2422, 0.4148, 0.7054], ["O", 0.6553, 0.031, 0.6402], ["P", 0.025, 0.1473, 0.7594], ["O", 0.206, 0.8739, 0.9663], ["O", 0.4783, 0.6487, 0.7066], ["O", 0.0612, 0.1233, 0.728], ["O", 0.6245, 0.8781, 0.7323], ["P", 0.3206, 0.025, 0.834], ["O", 0.6196, 0.9888, 0.9289], ["O", 0.3332, 0.6417, 0.6014], ["O", 0.1628, 0.3912, 0.8151], ["O", 0.8137, 0.1344, 0.9659], ["P", 0.6118, 0.732, 0.725], ["O", 0.2709, 0.8735, 0.8279], ["O", 0.7319, 0.1438, 0.7312], ["O", 0.2534, 0.6564, 0.6935], ["O", 0.1513, 0.4945, 0.8623], ["P", 0.2175, 0.4294, 0.8456], ["O", 0.421, 0.318, 0.6488], ["O", 0.7508, 0.2638, 0.6865], ["O", 0.3852, 0.8629, 0.6489], ["P", 0.5245, 0.5197, 0.7738], ["O", 0.8595, 0.9957, 0.6947], ["O", 0.2977, 0.6126, 0.7421], ["O", 0.8373, 0.6417, 0.6022], ["P", 0.9189, 0.3339, 0.679], ["O", 0.5083, 0.3317, 0.8796], ["O", 0.3425, 0.0357, 0.923], ["O", 0.604, 0.4332, 0.7686], ["O", 0.8857, 0.0264, 0.6404], ["Hf", 0.1981, 0.4946, 0.7785], ["O", 0.8266, 0.149, 0.6019], ["O", 0.9738, 0.8408, 0.9301], ["O", 0.2415, 0.0405, 0.646], ["O", 0.6939, 0.3662, 0.602], ["O", 0.2725, 0.0521, 0.863], ["P", 0.5352, 0.4663, 0.8962], ["P", 0.7417, 0.4231, 0.7584], ["O", 0.3355, 0.148, 0.9683], ["P", 0.0179, 0.1352, 0.6975], ["O", 0.3935, 0.5367, 0.8418], ["P", 0.7371, 0.9968, 0.945], ["P", 0.3043, 0.5657, 0.7129], ["O", 0.6913, 0.8609, 0.9658], ["O", 0.1494, 0.816, 0.6039], ["O", 0.0297, 0.5009, 0.9669], ["O", 0.1991, 0.3685, 0.6028], ["P", 0.8306, 0.4997, 0.6158], ["O", 0.965, 0.4964, 0.6022], ["P", 0.7915, 0.8447, 0.6786], ["Hf", 0.0615, 0.874, 0.6351], ["O", 0.0899, 0.099, 0.78], ["P", 0.3331, 0.5086, 0.617], ["O", 0.4989, 0.1074, 0.7074], ["P", 0.6501, 0.2052, 0.7131], ["P", 0.3783, 0.1797, 0.6362], ["O", 0.6536, 0.4688, 0.9235], ["P", 0.1653, 0.5, 0.9518], ["O", 0.6618, 0.3534, 0.9674], ["O", 0.5991, 0.0005, 0.7756], ["O", 0.082, 0.7062, 0.721], ["O", 0.4721, 0.0157, 0.9675], ["O", 0.051, 0.3017, 0.7602], ["O", 0.9668, 0.2527, 0.7], ["O", 0.2172, 0.2954, 0.8593], ["O", 0.6162, 0.614, 0.8862], ["O", 0.0229, 0.0331, 0.9659], ["O", 0.4853, 0.9803, 0.6016], ["P", 0.1054, 0.6538, 0.6923], ["O", 0.167, 0.365, 0.9666], ["O", 0.9498, 0.3291, 0.6501], ["O", 0.8478, 0.0387, 0.7592], ["O", 0.3897, 0.4009, 0.912], ["O", 0.6866, 0.3517, 0.7285], ["O", 0.1193, 0.1484, 0.6764], ["O", 0.3673, 0.4348, 0.7682], ["O", 0.303, 0.6364, 0.9662], ["P", 0.0018, 0.9881, 0.9332], ["O", 0.8294, 0.5106, 0.6458], ["O", 0.3556, 0.1736, 0.6033], ["O", 0.5032, 0.1386, 0.6402], ["O", 0.3288, 0.5201, 0.6467], ["O", 0.8543, 0.5829, 0.75], ["O", 0.8629, 0.0066, 0.9272], ["O", 0.0145, 0.9688, 0.603], ["O", 0.7839, 0.3461, 0.7773], ["O", 0.0752, 0.5886, 0.7687], ["O", 0.9088, 0.8203, 0.667], ["Hf", 0.2842, 0.2093, 0.8874], ["O", 0.5687, 0.5892, 0.8025], ["O", 0.3733, 0.6559, 0.7987], ["P", 0.6966, 0.0196, 0.7533], ["P", 0.7719, 0.0172, 0.6226], ["O", 0.6071, 0.654, 0.7522], ["O", 0.1218, 0.1135, 0.9173], ["O", 0.4118, 0.1575, 0.8184], ["O", 0.5929, 0.7998, 0.832], ["P", 0.4811, 0.6643, 0.8207], ["P", 0.4926, 0.988, 0.6341], ["O", 0.1602, 0.4991, 0.9221], ["O", 0.9832, 0.4873, 0.6939], ["O", 0.4709, 0.509, 0.6029]]}, "structure_after_r2scan": {"lattice_angstrom": [[9.228, 5.328, 0.0], [-9.228, 5.328, 0.0], [0.0, 0.0, 48.189]], "sites_fractional": [["Si", 0.9958, 0.4991, 0.5683], ["Si", 0.1624, 0.8288, 0.5705], ["Si", 0.003, 0.9933, 0.5702], ["Si", 0.1705, 0.3365, 0.5688], ["Si", 0.3323, 0.6628, 0.5676], ["Si", 0.3356, 0.1666, 0.5696], ["Si", 0.4952, 0.5014, 0.5689], ["Si", 0.6704, 0.8408, 0.5695], ["Si", 0.4957, 0.9969, 0.5678], ["Si", 0.669, 0.3368, 0.5677], ["Si", 0.8344, 0.6648, 0.5676], ["Si", 0.8324, 0.163, 0.5681], ["C", 0.1656, 0.6647, 0.5564], ["C", 0.33, 0.998, 0.5562], ["C", 0.1675, 0.1663, 0.5573], ["C", 0.3327, 0.4991, 0.5537], ["C", 0.5002, 0.8324, 0.5558], ["C", 0.5005, 0.3353, 0.5565], ["C", 0.6666, 0.669, 0.5576], ["C", 0.8377, 0.0001, 0.5556], ["C", 0.6653, 0.1662, 0.5561], ["C", 0.8328, 0.4996, 0.5538], ["C", 0.9994, 0.8295, 0.555], ["C", 0.9996, 0.3326, 0.5569], ["Si", 0.1661, 0.6664, 0.5168], ["Si", 0.3319, 0.9992, 0.5169], ["Si", 0.1666, 0.1663, 0.5173], ["Si", 0.3332, 0.4995, 0.5158], ["Si", 0.5001, 0.8328, 0.5165], ["Si", 0.4997, 0.3337, 0.5168], ["Si", 0.6666, 0.6675, 0.5171], ["Si", 0.8345, 0.9997, 0.5167], ["Si", 0.6662, 0.1666, 0.5166], ["Si", 0.8335, 0.5002, 0.5156], ["Si", 0.0001, 0.8326, 0.5165], ["Si", 0.0002, 0.3333, 0.5169], ["C", 0.1667, 0.5, 0.5035], ["C", 0.3333, 0.8333, 0.5035], ["C", 0.1667, 1.0, 0.5035], ["C", 0.3333, 0.3333, 0.5035], ["C", 0.5, 0.6667, 0.5035], ["C", 0.5, 0.1667, 0.5035], ["C", 0.6667, 0.5, 0.5035], ["C", 0.8333, 0.8333, 0.5035], ["C", 0.6667, 1.0, 0.5035], ["C", 0.8333, 0.3333, 0.5035], ["C", 0.0, 0.6667, 0.5035], ["C", 0.0, 0.1667, 0.5035], ["Si", 0.1667, 0.5, 0.4642], ["Si", 0.3333, 0.8333, 0.4642], ["Si", 0.1667, 1.0, 0.4642], ["Si", 0.3333, 0.3333, 0.4642], ["Si", 0.5, 0.6667, 0.4642], ["Si", 0.5, 0.1667, 0.4642], ["Si", 0.6667, 0.5, 0.4642], ["Si", 0.8333, 0.8333, 0.4642], ["Si", 0.6667, 1.0, 0.4642], ["Si", 0.8333, 0.3333, 0.4642], ["Si", 0.0, 0.6667, 0.4642], ["Si", 0.0, 0.1667, 0.4642], ["C", 0.1667, 0.6667, 0.4511], ["C", 0.3333, 0.0, 0.4511], ["C", 0.1667, 0.1667, 0.4511], ["C", 0.3333, 0.5, 0.4511], ["C", 0.5, 0.8333, 0.4511], ["C", 0.5, 0.3333, 0.4511], ["C", 0.6667, 0.6667, 0.4511], ["C", 0.8333, 0.0, 0.4511], ["C", 0.6667, 0.1667, 0.4511], ["C", 0.8333, 0.5, 0.4511], ["C", 0.0, 0.8333, 0.4511], ["C", 0.0, 0.3333, 0.4511], ["Si", 0.1667, 0.6667, 0.4119], ["Si", 0.3333, 0.0, 0.4119], ["Si", 0.1667, 0.1667, 0.4119], ["Si", 0.3333, 0.5, 0.4119], ["Si", 0.5, 0.8333, 0.4119], ["Si", 0.5, 0.3333, 0.4119], ["Si", 0.6667, 0.6667, 0.4119], ["Si", 0.8333, 0.0, 0.4119], ["Si", 0.6667, 0.1667, 0.4119], ["Si", 0.8333, 0.5, 0.4119], ["Si", 0.0, 0.8333, 0.4119], ["Si", 0.0, 0.3333, 0.4119], ["C", 1.0, 0.5, 0.399], ["C", 0.1667, 0.8333, 0.399], ["C", 0.0, 0.0, 0.399], ["C", 0.1667, 0.3333, 0.399], ["C", 0.3333, 0.6667, 0.399], ["C", 0.3333, 0.1667, 0.399], ["C", 0.5, 0.5, 0.399], ["C", 0.6667, 0.8333, 0.399], ["C", 0.5, 1.0, 0.399], ["C", 0.6667, 0.3333, 0.399], ["C", 0.8333, 0.6667, 0.399], ["C", 0.8333, 0.1667, 0.399], ["Si", 1.0, 0.5, 0.3597], ["Si", 0.1667, 0.8333, 0.3597], ["Si", 0.0, 0.0, 0.3597], ["Si", 0.1667, 0.3333, 0.3597], ["Si", 0.3333, 0.6667, 0.3597], ["Si", 0.3333, 0.1667, 0.3597], ["Si", 0.5, 0.5, 0.3597], ["Si", 0.6667, 0.8333, 0.3597], ["Si", 0.5, 1.0, 0.3597], ["Si", 0.6667, 0.3333, 0.3597], ["Si", 0.8333, 0.6667, 0.3597], ["Si", 0.8333, 0.1667, 0.3597], ["C", 0.1667, 0.6667, 0.3466], ["C", 0.3333, 0.0, 0.3466], ["C", 0.1667, 0.1667, 0.3466], ["C", 0.3333, 0.5, 0.3466], ["C", 0.5, 0.8333, 0.3466], ["C", 0.5, 0.3333, 0.3466], ["C", 0.6667, 0.6667, 0.3466], ["C", 0.8333, 0.0, 0.3466], ["C", 0.6667, 0.1667, 0.3466], ["C", 0.8333, 0.5, 0.3466], ["C", 0.0, 0.8333, 0.3466], ["C", 0.0, 0.3333, 0.3466], ["H", 0.1667, 0.6667, 0.3244], ["H", 0.3333, 0.0, 0.3244], ["H", 0.1667, 0.1667, 0.3244], ["H", 0.3333, 0.5, 0.3244], ["H", 0.5, 0.8333, 0.3244], ["H", 0.5, 0.3333, 0.3244], ["H", 0.6667, 0.6667, 0.3244], ["H", 0.8333, 0.0, 0.3244], ["H", 0.6667, 0.1667, 0.3244], ["H", 0.8333, 0.5, 0.3244], ["H", 0.0, 0.8333, 0.3244], ["H", 0.0, 0.3333, 0.3244], ["Si", 0.003, 0.4996, 0.0004], ["Si", 0.1713, 0.8376, 0.0001], ["Si", 0.0028, 0.0042, 0.9985], ["Si", 0.1658, 0.3357, 0.9999], ["Si", 0.33, 0.6636, 0.9995], ["Si", 0.3332, 0.1647, 0.0015], ["Si", 0.5017, 0.4995, 0.0011], ["Si", 0.6702, 0.8385, 0.9992], ["Si", 0.494, 0.0011, 0.0008], ["Si", 0.6662, 0.3338, 0.001], ["Si", 0.83, 0.663, 0.9995], ["Si", 0.8303, 0.161, 0.9993], ["C", 0.1672, 0.6685, 0.0131], ["C", 0.3316, 0.0001, 0.0154], ["C", 0.1678, 0.1695, 0.0124], ["C", 0.3351, 0.5003, 0.0129], ["C", 0.4989, 0.8333, 0.0113], ["C", 0.4997, 0.3326, 0.0139], ["C", 0.6673, 0.6696, 0.0126], ["C", 0.8357, 0.0001, 0.0132], ["C", 0.6657, 0.1663, 0.0122], ["C", 0.8354, 0.5, 0.0128], ["C", 0.9989, 0.8326, 0.0106], ["C", 0.9965, 0.3299, 0.0129], ["Si", 0.1669, 0.6674, 0.0522], ["Si", 0.3329, 0.9997, 0.0532], ["Si", 0.1666, 0.1674, 0.052], ["Si", 0.3338, 0.4999, 0.0522], ["Si", 0.4994, 0.8329, 0.0516], ["Si", 0.4995, 0.3328, 0.0527], ["Si", 0.667, 0.6679, 0.0521], ["Si", 0.8342, 0.0001, 0.0521], ["Si", 0.6666, 0.1668, 0.052], ["Si", 0.8342, 0.5001, 0.0522], ["Si", 0.9994, 0.8329, 0.0514], ["Si", 0.9988, 0.3319, 0.0521], ["C", 0.1667, 0.5, 0.0652], ["C", 0.3333, 0.8333, 0.0652], ["C", 0.1667, 1.0, 0.0652], ["C", 0.3333, 0.3333, 0.0652], ["C", 0.5, 0.6667, 0.0652], ["C", 0.5, 0.1667, 0.0652], ["C", 0.6667, 0.5, 0.0652], ["C", 0.8333, 0.8333, 0.0652], ["C", 0.6667, 1.0, 0.0652], ["C", 0.8333, 0.3333, 0.0652], ["C", 0.0, 0.6667, 0.0652], ["C", 0.0, 0.1667, 0.0652], ["Si", 0.1667, 0.5, 0.1045], ["Si", 0.3333, 0.8333, 0.1045], ["Si", 0.1667, 1.0, 0.1045], ["Si", 0.3333, 0.3333, 0.1045], ["Si", 0.5, 0.6667, 0.1045], ["Si", 0.5, 0.1667, 0.1045], ["Si", 0.6667, 0.5, 0.1045], ["Si", 0.8333, 0.8333, 0.1045], ["Si", 0.6667, 1.0, 0.1045], ["Si", 0.8333, 0.3333, 0.1045], ["Si", 0.0, 0.6667, 0.1045], ["Si", 0.0, 0.1667, 0.1045], ["C", 0.1667, 0.6667, 0.1176], ["C", 0.3333, 0.0, 0.1176], ["C", 0.1667, 0.1667, 0.1176], ["C", 0.3333, 0.5, 0.1176], ["C", 0.5, 0.8333, 0.1176], ["C", 0.5, 0.3333, 0.1176], ["C", 0.6667, 0.6667, 0.1176], ["C", 0.8333, 0.0, 0.1176], ["C", 0.6667, 0.1667, 0.1176], ["C", 0.8333, 0.5, 0.1176], ["C", 0.0, 0.8333, 0.1176], ["C", 0.0, 0.3333, 0.1176], ["Si", 0.1667, 0.6667, 0.1568], ["Si", 0.3333, 0.0, 0.1568], ["Si", 0.1667, 0.1667, 0.1568], ["Si", 0.3333, 0.5, 0.1568], ["Si", 0.5, 0.8333, 0.1568], ["Si", 0.5, 0.3333, 0.1568], ["Si", 0.6667, 0.6667, 0.1568], ["Si", 0.8333, 0.0, 0.1568], ["Si", 0.6667, 0.1667, 0.1568], ["Si", 0.8333, 0.5, 0.1568], ["Si", 0.0, 0.8333, 0.1568], ["Si", 0.0, 0.3333, 0.1568], ["C", 1.0, 0.5, 0.1697], ["C", 0.1667, 0.8333, 0.1697], ["C", 0.0, 0.0, 0.1697], ["C", 0.1667, 0.3333, 0.1697], ["C", 0.3333, 0.6667, 0.1697], ["C", 0.3333, 0.1667, 0.1697], ["C", 0.5, 0.5, 0.1697], ["C", 0.6667, 0.8333, 0.1697], ["C", 0.5, 1.0, 0.1697], ["C", 0.6667, 0.3333, 0.1697], ["C", 0.8333, 0.6667, 0.1697], ["C", 0.8333, 0.1667, 0.1697], ["Si", 1.0, 0.5, 0.209], ["Si", 0.1667, 0.8333, 0.209], ["Si", 0.0, 0.0, 0.209], ["Si", 0.1667, 0.3333, 0.209], ["Si", 0.3333, 0.6667, 0.209], ["Si", 0.3333, 0.1667, 0.209], ["Si", 0.5, 0.5, 0.209], ["Si", 0.6667, 0.8333, 0.209], ["Si", 0.5, 1.0, 0.209], ["Si", 0.6667, 0.3333, 0.209], ["Si", 0.8333, 0.6667, 0.209], ["Si", 0.8333, 0.1667, 0.209], ["C", 0.1667, 0.6667, 0.2221], ["C", 0.3333, 0.0, 0.2221], ["C", 0.1667, 0.1667, 0.2221], ["C", 0.3333, 0.5, 0.2221], ["C", 0.5, 0.8333, 0.2221], ["C", 0.5, 0.3333, 0.2221], ["C", 0.6667, 0.6667, 0.2221], ["C", 0.8333, 0.0, 0.2221], ["C", 0.6667, 0.1667, 0.2221], ["C", 0.8333, 0.5, 0.2221], ["C", 0.0, 0.8333, 0.2221], ["C", 0.0, 0.3333, 0.2221], ["H", 0.1667, 0.6667, 0.2443], ["H", 0.3333, 0.0, 0.2443], ["H", 0.1667, 0.1667, 0.2443], ["H", 0.3333, 0.5, 0.2443], ["H", 0.5, 0.8333, 0.2443], ["H", 0.5, 0.3333, 0.2443], ["H", 0.6667, 0.6667, 0.2443], ["H", 0.8333, 0.0, 0.2443], ["H", 0.6667, 0.1667, 0.2443], ["H", 0.8333, 0.5, 0.2443], ["H", 0.0, 0.8333, 0.2443], ["H", 0.0, 0.3333, 0.2443], ["O", 0.9689, 0.7728, 0.7609], ["P", 0.3363, 0.0097, 0.9526], ["O", 0.0909, 0.7333, 0.6672], ["O", 0.7306, 0.7335, 0.7076], ["P", 0.6582, 0.4884, 0.9538], ["O", 0.7958, 0.6249, 0.9654], ["O", 0.526, 0.4935, 0.967], ["P", 0.9817, 0.6525, 0.7505], ["O", 0.6833, 0.8746, 0.6036], ["O", 0.6439, 0.7904, 0.6631], ["O", 0.2265, 0.4176, 0.7052], ["O", 0.6471, 0.0253, 0.6404], ["P", 0.0047, 0.1439, 0.7625], ["O", 0.2032, 0.8688, 0.9664], ["O", 0.4686, 0.6493, 0.7066], ["O", 0.0221, 0.1039, 0.731], ["O", 0.6295, 0.8641, 0.7357], ["P", 0.301, 0.075, 0.8282], ["O", 0.62, 0.9927, 0.9277], ["O", 0.3315, 0.6401, 0.6013], ["O", 0.147, 0.4135, 0.8162], ["O", 0.8115, 0.1337, 0.9656], ["P", 0.6033, 0.7183, 0.725], ["O", 0.239, 0.9237, 0.8205], ["O", 0.7154, 0.1215, 0.7306], ["O", 0.2485, 0.6641, 0.6936], ["O", 0.158, 0.5547, 0.8598], ["P", 0.2084, 0.4676, 0.8459], ["O", 0.4169, 0.3165, 0.6484], ["O", 0.7427, 0.273, 0.6904], ["O", 0.3724, 0.8559, 0.6468], ["P", 0.5071, 0.5029, 0.7739], ["O", 0.8415, 0.9841, 0.6941], ["O", 0.2891, 0.6155, 0.7421], ["O", 0.8371, 0.6411, 0.602], ["P", 0.9027, 0.324, 0.6796], ["O", 0.4895, 0.3886, 0.8779], ["O", 0.338, 0.0227, 0.9228], ["O", 0.5903, 0.418, 0.7714], ["O", 0.8809, 0.0245, 0.6404], ["Hf", 0.1841, 0.4986, 0.778], ["O", 0.82, 0.1461, 0.6019], ["O", 0.9745, 0.8437, 0.9284], ["O", 0.2321, 0.0407, 0.6455], ["O", 0.6924, 0.366, 0.6019], ["O", 0.2692, 0.1019, 0.8585], ["P", 0.5109, 0.4904, 0.9023], ["P", 0.703, 0.38, 0.7574], ["O", 0.3344, 0.1431, 0.9677], ["P", 0.9983, 0.1214, 0.6995], ["O", 0.3849, 0.5541, 0.841], ["P", 0.7338, 0.9969, 0.9444], ["P", 0.2946, 0.5687, 0.7129], ["O", 0.6869, 0.8612, 0.9653], ["O", 0.1459, 0.816, 0.6037], ["O", 0.0279, 0.5002, 0.9666], ["O", 0.1977, 0.3674, 0.6025], ["P", 0.8292, 0.4986, 0.6158], ["O", 0.963, 0.4946, 0.6022], ["P", 0.7785, 0.8338, 0.6778], ["Hf", 0.055, 0.8691, 0.6352], ["O", 0.0738, 0.097, 0.7824], ["P", 0.3313, 0.507, 0.6169], ["O", 0.4905, 0.0604, 0.7006], ["P", 0.6248, 0.1719, 0.7124], ["P", 0.3717, 0.1772, 0.6361], ["O", 0.6448, 0.4734, 0.9232], ["P", 0.1629, 0.4981, 0.9516], ["O", 0.6622, 0.355, 0.9666], ["O", 0.5603, 0.9831, 0.7737], ["O", 0.0597, 0.6961, 0.7196], ["O", 0.47, 0.0098, 0.9674], ["O", 0.0398, 0.3012, 0.7612], ["O", 0.9515, 0.2423, 0.7], ["O", 0.1928, 0.3336, 0.8628], ["O", 0.5743, 0.6465, 0.9009], ["O", 0.0205, 0.0308, 0.9654], ["O", 0.4855, 0.9832, 0.6012], ["P", 0.096, 0.651, 0.6913], ["O", 0.164, 0.3632, 0.9663], ["O", 0.9161, 0.3064, 0.6503], ["O", 0.8273, 0.0458, 0.7662], ["O", 0.371, 0.3932, 0.9188], ["O", 0.608, 0.2837, 0.7318], ["O", 0.1097, 0.134, 0.6809], ["O", 0.3499, 0.4241, 0.7682], ["O", 0.3008, 0.6344, 0.9658], ["P", 0.0002, 0.9896, 0.9323], ["O", 0.8277, 0.5115, 0.6456], ["O", 0.3523, 0.1719, 0.6031], ["O", 0.4952, 0.1342, 0.6402], ["O", 0.3246, 0.5164, 0.6465], ["O", 0.8192, 0.5194, 0.7415], ["O", 0.8602, 0.006, 0.9268], ["O", 0.0087, 0.966, 0.6029], ["O", 0.7567, 0.313, 0.7763], ["O", 0.0503, 0.5802, 0.7668], ["O", 0.8978, 0.8132, 0.666], ["Hf", 0.2693, 0.24, 0.8861], ["O", 0.554, 0.5836, 0.8015], ["O", 0.368, 0.6613, 0.7961], ["P", 0.6765, 0.0076, 0.7553], ["P", 0.7663, 0.0151, 0.6228], ["O", 0.5932, 0.6242, 0.75], ["O", 0.1183, 0.1176, 0.9168], ["O", 0.3905, 0.2084, 0.8126], ["O", 0.5937, 0.8077, 0.8276], ["P", 0.476, 0.6708, 0.8181], ["P", 0.4856, 0.9845, 0.6338], ["O", 0.1556, 0.4941, 0.9219], ["O", 0.9839, 0.4832, 0.6917], ["O", 0.469, 0.5077, 0.6027]]}, "definitions": "The barrier for holes is the channel's valence edge less the insulator's, and that for electrons is the insulator's conduction edge less the channel's. By our own rule, the glass's valence edge passes over one filled level for every 20 anions, which in oxides usually puts it 0.2 to 0.7 eV under the highest, and with nitrogen can put it further. Its conduction edge passes over up to as many empty levels that are spread over fewer than ten atoms.", "run_times": ["r²SCAN and HSE06 on the channel's crystal (8 atoms): 8 s on 16 vCPUs (Intel Xeon).", "melt, quench and vibrations of the glass with PET-MAD, 6 runs (107 atoms): 2,508 to 2,619 s each on 4 vCPUs (AMD EPYC).", "r²SCAN relaxation of the glass in the DFT code, 6 runs (107 atoms): 429 to 899 s each on 16 vCPUs (AMD EPYC, Intel Xeon).", "levels of the glass in the DFT code, once with HSE06 and twice with dielectric-dependent PBE0, 6 runs (107 atoms): 278 to 500 s each on 16 vCPUs (AMD EPYC, Intel Xeon).", "melt and quench of the insulator on the channel with PET-MAD, 10 runs (280 atoms): 971 to 2,320 s each on 16 vCPUs (AMD EPYC).", "r²SCAN relaxation of the stack in the DFT code, 10 runs (376 atoms): 467 to 930 s each on 16 vCPUs (Intel Xeon)."]}